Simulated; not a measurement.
{"formula": "CrP2", "space_group": "C2/m", "property": "surface energy and work function", "of": {"face": "(2 0 -1)", "termination": "P, with P at 0.24 Å and Cr at 0.76 Å beneath it as cut"}, "method": {"name": "r²SCAN on a slab", "program": "dft", "known_error": "In our r²SCAN tests, work functions were 0.2 eV too low on average and up to 0.7 (37 faces of 16 crystals), and five elements' mean surface energies within 21% of measurement; compounds' are untested."}, "notes": ["The slab has no spin, so any moment that Cr would take up at the face is left out.", "The surface stress is rough: in our test on one face of a metal, it went from 0.8 to 1.9 N/m with the mesh and the thickness.", "The slab is bare and stoichiometric. A learned potential (PET-OMat) chose its cut and starting positions, from which r²SCAN relaxed it. A reconstruction may have been missed, and no other thickness was tried.", "The remaining notes are on the crystal's structure and ground state.", "The measured crystal that matches it was made under high pressure, and may be only metastable at normal pressure.", "A real form can lie above another if it is made at high pressure or temperature. DFT can also misrank two forms, as r²SCAN puts rutile above anatase, and hcp Co above bcc.", "r²SCAN puts the magnetic metals Cr, Fe and Co too low in energy beside many of their compounds, so one that has been made can seem unstable, most of all where that element is among its competing phases."], "caution": "The crystal's structure or ground state is in some doubt; see the notes after the results.", "structure": {"cell": {"a": 8.132, "b": 3.008, "c": 7.054, "beta": 119.44}, "sites": [["Cr", "4i", 0.1578, 0, 0.2047], ["P", "4i", 0.1447, 0, 0.5289], ["P", "4i", 0.3985, 0, 0.0963]], "relaxed_in": "r²SCAN", "starting_structure": "a measured one from the Crystallography Open Database", "slab": {"atoms": 24, "thickness_A": 16.2, "surface_cell": {"a": 3.01, "b": 6.35, "gamma": 76.3}}}, "values": {"surface_energy_J_per_m2": 1.24, "work_function_eV": 5.35, "tensile_surface_stress_averaged_over_directions_N_per_m": 2.2, "outer_atoms_move_out_from_slab_middle_A": {"P": 0.03}}, "ground_state": {"method": "r²SCAN", "program": "dft", "energy_above_hull_meV_per_atom": 79, "magnetic_order": "none"}, "notes_on_the_results": {"notes": ["The cut breaks 10.8 Cr–P (2.43 Å) and 5.4 P–P (2.18 Å) bonds per nm², besides 10.8 P–P (2.59 Å) contacts, for the two new faces together.", "The remaining notes are on the crystal's structure and ground state.", "Another structure of this formula, one built by analogy with a form of CrSb₂, in space group Pnnm, lies 68 meV per atom below the crystal."]}, "run_times": {"this_property": ["The learned potential PET-OMat, first guess at the structure, which DFT may not use (6 atoms): 10 s on 4 vCPUs (AMD EPYC).", "The learned potential PET-OMat, screening and relaxations of candidate slabs, 3 runs (at most 112 atoms): from 40 s (1 face) to 2.5 min (13 faces) on 16 vCPUs (AMD EPYC), summing to 3.9 min.", "r²SCAN relaxation in a fixed cell, 4 runs (cell with vacuum): from 21 s (18 atoms, 144 k-points, 6 steps) to 27 s (24 atoms, 72 k-points, 5 steps) on 16 vCPUs (AMD EPYC), summing to 92 s.", "r²SCAN single point, 7 runs: from 14 s (6 atoms, 2,736 k-points) to 30 s (24 atoms, 162 k-points, cell with vacuum) on 16 vCPUs (AMD EPYC), summing to 2.4 min.", "Together these used 2.1 vCPU-hours.", "These runs were for 4 cuts of its faces together."]}}